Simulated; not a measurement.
{"formula": "CaMg(AsO4)F", "space_group": "C2/c", "property": "Seebeck coefficient against doping and temperature", "of": {"carriers": "electrons"}, "method": {"name": "Boltzmann equation at a constant relaxation time, on r²SCAN's bands with spin–orbit coupling", "program": "The DFT code and BoltzTraP2 26.3.1"}, "notes": ["BoltzTraP2 interpolated the bands from 165 k-points that symmetry leaves distinct, and misses further points near the edges by about 1 meV.", "Each mass is that of one parabolic band with as many electrons and the same conductivity or Seebeck coefficient.", "The values without an axis are for grains of all orientations side by side. In so low a symmetry the axes are the conductivity's principal ones, which are found anew at each doping and temperature.", "While one sign of carrier conducts, the coefficient depends on how the relaxation time changes with energy, and not on its length. The second set of values has scattering in proportion to the density of states, which in doped crystals missed measurements by more, nearly always falling short, and sometimes had the wrong sign.", "The highest power factor is sought among the dopings of 10¹⁷ to 10²¹ per cm³ that give the coefficient the carriers' own sign, and leave the Fermi level within 0.5 eV of the gap.", "Doping only moves the Fermi level in the static crystal's bands, which is crude at 10²¹ per cm³. Phonon drag and polarons are left out, and whether the crystal can be so doped or so heated isn't calculated.", "The remaining notes are on the crystal's structure and ground state.", "The gap in r²SCAN is typically 20 to 30% too narrow, by our tests."], "caution": "Some of these results are doubtful; see the notes after them.", "structure": {"cell": {"a": 6.698, "b": 8.944, "c": 7.066, "beta": 113.42}, "sites": [["Ca", "4e", 0, 0.3322, 0.25], ["Mg", "4a", 0, 0, 0], ["As", "4e", 0, 0.6787, 0.25], ["O", "8f", 0.1133, 0.2151, 0.6203], ["O", "8f", 0.179, 0.438, 0.9231], ["F", "4e", 0, 0.0818, 0.25]], "relaxed_in": "r²SCAN", "starting_structure": "a measured one from the Crystallography Open Database"}, "values": {"net_doping_per_cm3": [1e+18, 1e+19, 1e+20, 1e+21], "seebeck_coefficient_microvolt_per_K": {"300 K": [-402, -212, -68, null], "600 K": [-493, -298, -124, null], "900 K": [-547, -350, -167, null]}, "seebeck_coefficient_with_scattering_by_density_of_states_microvolt_per_K": {"300 K": [-352, -168, -43, null], "600 K": [-443, -249, -85, null], "900 K": [-494, -298, -120, null]}, "seebeck_coefficient_by_axis_microvolt_per_K": {"best conducting": {"300 K": [-402, -212, -68, null], "600 K": [-493, -298, -124, null], "900 K": [-547, -350, -167, null]}, "second": {"300 K": [-402, -212, -68, null], "600 K": [-493, -298, -124, null], "900 K": [-547, -350, -167, null]}, "third": {"300 K": [-402, -212, -68, null], "600 K": [-493, -297, -124, null], "900 K": [-546, -350, -166, null]}}, "conductivity_over_relaxation_time_1e18_per_ohm_m_s": {"300 K": [0.056, 0.56, 5.3, null], "600 K": [0.054, 0.54, 5.1, null], "900 K": [0.052, 0.52, 5.0, null]}, "conductivity_over_relaxation_time_by_axis_1e18_per_ohm_m_s": {"best conducting": {"300 K": [0.06, 0.59, 5.6, null], "600 K": [0.057, 0.57, 5.5, null], "900 K": [0.055, 0.55, 5.3, null]}, "second": {"300 K": [0.057, 0.56, 5.4, null], "600 K": [0.055, 0.55, 5.2, null], "900 K": [0.053, 0.53, 5.1, null]}, "third": {"300 K": [0.051, 0.51, 4.8, null], "600 K": [0.049, 0.49, 4.7, null], "900 K": [0.047, 0.47, 4.5, null]}}, "fermi_level_above_the_conduction_band_bottom_eV": {"300 K": [-0.06, 0.01, 0.15, null], "600 K": [-0.17, -0.04, 0.13, null], "900 K": [-0.3, -0.12, 0.11, null]}, "conductivity_mass_in_electron_masses": {"300 K": [0.5, 0.51, 0.54, null], "600 K": [0.52, 0.53, 0.55, null], "900 K": [0.54, 0.55, 0.57, null]}, "seebeck_mass_in_electron_masses": {"300 K": [0.49, 0.49, 0.5, null], "600 K": [0.5, 0.5, 0.51, null], "900 K": [0.51, 0.51, 0.51, null]}, "highest_power_factor_over_relaxation_time_1e10_W_per_m_K2_s": {"300 K": 2.9, "600 K": 7.9, "900 K": 14}, "doping_at_that_power_factor_per_cm3": {"300 K": 3e+19, "600 K": 8e+19, "900 K": 2e+20}, "seebeck_coefficient_at_that_power_factor_microvolt_per_K": {"300 K": -129, "600 K": -136, "900 K": -138}, "gap_of_these_bands_eV": 5.11}, "ground_state": {"method": "r²SCAN", "program": "dft", "energy_above_hull_meV_per_atom": 0, "magnetic_order": "none"}, "notes_on_the_results": {"notes": ["The bands have a gap of 5.11 eV, against a gap of 5.11 eV without spin–orbit coupling.", "Within 0.3 eV of their bottom, the conduction bands have minima at Γ (one valley).", "A null Seebeck coefficient at one doping is where the Fermi level would lie over 0.5 eV beyond the gap, which wasn't calculated."], "on_the_method": {"known_error": "In our only tests with gaps over 1 eV in r²SCAN, on three oxides and TiCoSb, whose gaps reach 2.2 eV, it fell short of all 14 measured coefficients, typically by a third."}}, "run_times": {"this_property": ["r²SCAN+SOC single point with band energies, 3 runs (16 atoms, 48 k-points): from 23 s (bands at 72 k-points) to 25 s (bands at 73 k-points) on 16 vCPUs (AMD EPYC), summing to 71 s.", "BoltzTraP2, band interpolation and Boltzmann transport (16 atoms, 11 bands, 165 irreducible k-points): 5 s on 4 vCPUs (Intel Xeon).", "BoltzTraP2, band interpolation and search for valleys (16 atoms, 11 bands, 165 irreducible k-points): 3 s on 4 vCPUs (Intel Xeon).", "Together these used 19 vCPU-minutes."]}}